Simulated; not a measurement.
{"formula": "LaNiZn", "space_group": "P-62m", "property": "surface energy and work function", "of": {"face": "(1 0 -1 0)", "termination": "La, with Ni at 0.54 Å beneath it as cut"}, "method": {"name": "r²SCAN on a slab", "program": "dft", "known_error": "In our r²SCAN tests, work functions were 0.2 eV too low on average and up to 0.7 (37 faces of 16 crystals), and five elements' mean surface energies within 21% of measurement; compounds' are untested."}, "notes": ["The slab has no spin, so any moment that Ni would take up at the face is left out.", "The surface stress is rough: in our test on one face of a metal, it went from 0.8 to 1.9 N/m with the mesh and the thickness.", "The cut breaks 14.1 La–La (3.76 Å), 14.1 La–Ni (2.92 Å), 14.1 La–Zn (3.25 Å) and 7.1 Ni–Zn (2.90 Å) bonds per nm², for the two new faces together.", "The slab is bare and stoichiometric. A learned potential (PET-OMat) chose its cut and starting positions, from which r²SCAN relaxed it. A reconstruction may have been missed, and no other thickness was tried."], "structure": {"cell": {"a": 7.245, "c": 3.906}, "sites": [["La", "3f", 0.4189, 0, 0], ["Ni", "1a", 0, 0, 0], ["Ni", "2d", "1/3", "2/3", 0.5], ["Zn", "3g", 0.7771, 0, 0.5]], "relaxed_in": "r²SCAN", "starting_structure": "a calculated one from the Materials Project", "slab": {"atoms": 18, "thickness_A": 12.5, "surface_cell": {"a": 3.91, "b": 7.24, "gamma": 90.0}}}, "values": {"surface_energy_J_per_m2": 1.24, "work_function_eV": 2.63, "tensile_surface_stress_averaged_over_directions_N_per_m": 0.7, "outer_atoms_move_out_from_slab_middle_A": {"La": -0.19}}, "ground_state": {"method": "r²SCAN", "program": "dft", "energy_above_hull_meV_per_atom": 7, "magnetic_order": "none"}, "notes_on_the_results": {"notes": ["Another cut of this face gives 1.09 J/m², as the mean of its two sides.", "Another cut of this face gives 1.08 J/m², as the mean of its two sides."]}, "run_times": {"this_property": ["The learned potential PET-OMat, first guess at the structure, which DFT may not use (9 atoms): 6 s on 4 vCPUs (AMD EPYC).", "The learned potential PET-OMat, screening and relaxations of candidate slabs, 3 runs (at most 112 atoms): from 36 s (1 face) to 3.3 min (10 faces) on 16 vCPUs, summing to 4.8 min.", "r²SCAN relaxation in a fixed cell, 4 runs (cell with vacuum): from 46 s (27 atoms, 25 k-points, 5 steps) to 2.3 min (36 atoms, 30 k-points, 6 steps) on 16 vCPUs, summing to 5.2 min.", "r²SCAN relaxation in a fixed cell (72 atoms, 15 k-points, cell with vacuum, 5 steps): 13 s on one H100 GPU.", "r²SCAN relaxation in a fixed cell (18 atoms, 50 k-points, cell with vacuum, 5 steps): 2.9 min on 4 vCPUs (Intel Xeon 6975P-C).", "r²SCAN single point, 5 runs: from 52 s (9 atoms, 1,088 k-points) to 8.3 min (9 atoms, 1,225 k-points) on 4 vCPUs, summing to 19 min.", "r²SCAN single point, 6 runs: from 25 s (27 atoms, 64 k-points, cell with vacuum) to 5.5 min (72 atoms, 28 k-points, cell with vacuum) on 16 vCPUs, summing to 14 min.", "Together these used 7.9 vCPU-hours and 13 s of an H100.", "These runs were for 6 cuts of its faces together."]}}